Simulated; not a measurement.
{"formula": "Bi2SiO5", "space_group": "Cmc2_1", "property": "spontaneous polarisation and its reversal", "method": {"name": "r²SCAN, by the Berry phase along a path from a relaxed non-polar structure, at 0 K", "program": "The DFT code, with our own scripts for that structure, the path, the branch and the barrier", "known_error": "In our tests on 22 ferroelectric phases, the polarisation at 0 K was typically 28% from the one measured at finite temperature and usually too high, by half or more in all five with barriers under 5 meV per atom. At worst it was 6.6 times the measured one in SrBi₂Ta₂O₉ and 3.5 times in Sn₂P₂S₆, or 1.9 and 2.3 times other published values, which we took up only after seeing those misses. No measurement tests the barrier or the field."}, "notes": ["The polarisation is the change from the reference, a non-polar structure halfway to the reversed crystal, on the one branch that the Berry phase follows over 6 points of a path from there to the crystal, which are interpolated and not relaxed. It is the charge that this route carries, and one that moves other atoms, or turns whole molecules, can give another size or the opposite sign.", "The reference was relaxed with its symmetry held, and is given with its own axes, origin and order of sites.", "The shifts of the crystal's sites run from the reference to the crystal, and are measured from the mean of the O atoms.", "The reference is the top of the path. Another route could be easier.", "The ideal field comes from the path's steepest slope of the energy against the polarisation, with the whole crystal turning over at once. Real crystals switch at far lower fields, by moving the walls between domains, if they don't break down first.", "Where a cation has a lone pair, as Pb, Bi and Sn can, r²SCAN can greatly overstate the polar distortion, as it did in PbTiO₃ and Sn₂P₂S₆.", "The values leave out spin–orbit coupling.", "The remaining notes are on the crystal's structure and ground state.", "With spin–orbit coupling a gap in r²SCAN is usually too narrow, so it needn't be nearer the real one than the gap without."], "structure": {"cell": {"a": 15.232, "b": 5.491, "c": 5.341}, "sites": [["Bi", "8b", 0.1654, 0.2186, 0], ["Si", "4a", 0, 0.3224, 0.4383], ["O", "4a", 0, 0.4777, 0.7037], ["O", "8b", 0.0909, 0.1742, 0.418], ["O", "8b", 0.2512, 0.4865, 0.2249]], "relaxed_in": "r²SCAN", "starting_structure": "a calculated one from the Materials Project"}, "values": {"spontaneous_polarisation_μC_per_cm2": 33.4, "switching_barrier_upper_bound_meV_per_atom": 4.1, "polar_well_depth_upper_bound_meV_per_atom": 4.1, "ideal_switching_field_upper_bound_MV_per_cm": 2.2, "its_components_along_the_axes_μC_per_cm2": {"c": 33.4}, "quanta_between_branches_μC_per_cm2": {"c": 38.3}, "shifts_along_the_polarisation_Å": {"Bi": 0.28, "Si": -0.05, "O1": 0.03, "O2": -0.16, "O3": 0.14}, "reference_band_gap_eV": 3.29, "reference_energy_above_the_crystal_meV_per_atom": 4.1, "reference_structure": {"space_group": "Cmcm", "cell": {"a": 15.149, "b": 5.481, "c": 5.306}, "sites": [["Bi", "8g", 0.1651, 0.2833, 0.25], ["Si", "4c", 0, 0.8192, 0.25], ["O", "4a", 0, 0, 0], ["O", "8e", 0.2504, 0, 0], ["O", "8g", 0.0919, 0.6728, 0.25]]}}, "ground_state": {"method": "r²SCAN", "program": "dft", "energy_above_hull_meV_per_atom": 11, "magnetic_order": "none"}, "notes_on_the_results": {"notes": ["The path has a gap at every point that was calculated.", "The remaining notes are on the crystal's structure and ground state.", "Without spin–orbit coupling, a wide gap in r²SCAN of an oxide of Bi is typically within about 10% of the measured edge of absorption."]}, "run_times": {"this_property": ["r²SCAN relaxation (16 atoms, 36 k-points, 9 steps): 52 s on 4 vCPUs (AMD EPYC).", "r²SCAN single point (16 atoms, 200 k-points): 9 s on 4 vCPUs (AMD EPYC).", "r²SCAN single point with band energies (16 atoms, 48 k-points, bands at 66 k-points): 8 s on 16 vCPUs (AMD EPYC).", "r²SCAN single point with band energies (16 atoms, 48 k-points, bands at 15 k-points): 12 s on 4 vCPUs (AMD EPYC).", "r²SCAN single point with Berry-phase polarisation, 6 runs (16 atoms, 5×5×5 k-mesh): 22 to 34 s each on 4 vCPUs (AMD EPYC), summing to 2.9 min.", "Together these used 19 vCPU-minutes."]}}